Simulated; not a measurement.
{"formula": "In2IrO6", "space_group": "P4_2/mnm", "property": "refractive index and optical absorption", "method": {"name": "r²SCAN by independent particles, moved to HSE06's gap, without excitons, local fields, phonons or spin–orbit coupling", "program": "dft", "known_error": "We have no test on magnets, and in our tests on 54 other crystals with direct gaps over 1.2 eV, it missed the refractive index measured below the gap by 3% on average."}, "notes": ["Spin–orbit coupling, which is left out, may change the gap and this spectrum.", "The onsets share the error of HSE06's gap. In our one test on a magnet of a 4d or 5d metal HSE06's gap was about 2 eV wider than the measured one, and in 44 magnetic insulators of 3d metals it missed by 0.7 eV on average.", "The remaining notes are on the crystal's structure and ground state.", "The ground state's band edges weren't searched for again with spin–orbit coupling, so its gap with that may be too wide. The ground state's two gaps alone don't show whether spin–orbit coupling has inverted the bands.", "The magnetic orders were compared without spin–orbit coupling, which is strong on Ir, and can change which is lowest.", "r²SCAN can choose the wrong magnetic order, or give one to a crystal that really has none."], "caution": "Some of these results are doubtful; see the notes after them.", "values": {"refractive_index_at_long_wavelengths": 2.85, "electronic_permittivity": 8.11, "refractive_index_at_589_nm": 2.15, "refractive_index_at_589_nm_by_polarisation": {"across c": 2.24, "along c": 2.38}, "birefringence_at_long_wavelengths": 0.043, "birefringence_at_589_nm": 0.224, "abbe_number": null, "onset_of_direct_absorption_at_1_per_μm_eV": 1.42, "onset_above_band_gap_eV": 0.22, "onset_of_direct_absorption_at_10_per_μm_eV": 1.46, "direct_absorption_at_589_nm_per_μm": 38, "efficiency_of_an_ideal_solar_cell_0.5_μm_thick_by_direct_absorption_percent": 27.0}, "structure": {"cell": {"a": 4.741, "c": 9.828}, "sites": [["In", "4e", 0, 0, 0.3317], ["Ir", "2a", 0, 0, 0], ["O", "4f", 0.2787, 0.2787, 0], ["O", "8j", 0.3131, 0.3131, 0.3476]], "relaxed_in": "r²SCAN", "starting_structure": "a calculated one from the Alexandria database"}, "ground_state": {"method": "r²SCAN", "program": "dft", "energy_above_hull_meV_per_atom": 62, "magnetic_order": "antiferromagnetic"}, "notes_on_the_results": {"notes": ["Every transition is moved up by 1.12 eV, which makes the least direct gap 1.34 eV, as in HSE06. The band gap in HSE06 is 1.19 eV, and without phonons nothing is absorbed between the two.", "The transition across r²SCAN's least direct gap is forbidden or nearly so: its Kane energy 2|p|²/m is under 0.01 eV. No transition at that point up to 3.0 eV higher has a mean Kane energy of 1 eV.", "The polarisations' onsets lie close together: their spread, from where one reaches 1 per μm to where all do, is 0.02 eV.", "Up to 8 eV, the mean ε₂, smoothed, has 5 peaks, of which the lowest in energy and the most prominent are 5.7 at 1.6 eV, 8.1 at 2.0 eV, 11 at 3.3 eV and 5.4 at 7.5 eV.", "Light of 589 nm lies above the direct gap, so the index there is the real part of a complex one, which we haven't tested and which can change fast with the wavelength. The mean index doesn't rise from 656 nm to 486, where it is 3.36 and 2.81, so it has no Abbe number.", "Sunlight (AM1.5G) offers 40.3 mA/cm² above the band gap of 1.19 eV, of which a film 500 nm thick on a mirror, with no reflection at its front, absorbs 32.8 by direct transitions. With only the radiative loss of a perfect absorber with that gap, a film's efficiency would be 27.0%. That is as uncertain as the absorption near the edge.", "The shift exceeds the gap that it corrects, so the strength of the absorption near the edge is uncertain. Where that absorption is strong, the index is uncertain too, even at long wavelengths. In a magnet one shift for all transitions is crude, and those within an ion's own shell, which colour many such crystals, are missing. If p, d or f levels of Ir form a band edge, spin–orbit coupling mixes them, which can brighten a weak or forbidden transition, though not one that parity forbids.", "The order of its spins splits polarisations that the given structure makes alike, so the spread of the onsets is unsure, and the birefringence may owe something to that order.", "HSE06 can hold up moments and open a false gap in a compound of a 4d or 5d metal that is really a metal, as many ruthenates and molybdates are.", "The remaining notes are on the crystal's structure and ground state.", "Without a U, the gap in r²SCAN of a compound with moments on an open d shell can be several times too narrow."]}, "run_times": {"this_property": ["HSE06 single point with band energies (36 atoms, 3×3×3 k-mesh, bands at 6 k-points, spin-polarised): 53 s on 32 vCPUs (AMD EPYC).", "r²SCAN single point with independent-particle optics, 2 runs (36 atoms, 192 k-points, spin-polarised): 52 s (1 k-point for the optics, 61 empty bands) and 81 min (119 empty bands) on 16 vCPUs (AMD EPYC).", "Together these used 22 vCPU-hours."]}}